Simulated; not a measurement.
{"formula": "AgCoRhF6", "space_group": "P312", "property": "lattice thermal conductivity", "of": {"temperature_K": 300}, "method": {"name": "the phonons' Boltzmann equation with three-phonon, four-phonon and isotope scattering but none by spins, and wave-like tunnelling between branches, on forces from r²SCAN+U", "program": "The DFT code, phono3py 4.13 and FourPhonon 1.3, with our own scripts for the force constants", "known_error": "In our test of r²SCAN near 300 K on 44 crystals that are bonded in three dimensions, it lay typically 13% above single crystals' measured values and 50% above polycrystals', and one in ten was off by a factor of 2. None of those was a metal or a magnet, or held hydrogen."}, "notes": ["Co and Rh are ordered here on sites with like surroundings, over which a real sample may mix them at random. The conductivity is the ordered model's. Scattering by disorder is left out, so the disordered alloy's may be several times lower, above all where it mixes unlike masses.", "The conductivity is a mean over directions, for the perfect lattice as it is at 0 K, whether or not that survives to this temperature.", "The force constants were fitted to the forces in 158 randomly displaced supercells, with Born charges found by perturbation theory with PBEsol+U, on the crystal as relaxed in that, with a U of 3.32 eV on Co.", "The forces are those of the ferromagnetic state that was calculated, at 0 K. Heat that the spins carry is left out, and so is their scattering of phonons. That scattering would lower the lattice's part, above all where the spins are disordered. In our test at 300 K, MnF₂, MnO and MnTe, and NiO and Fe₂O₃ with a U, came out at 0.7 to 1.4 times their measured conductivities, but Cr₂O₃ at 3.4 times.", "The strongest bonds set the cubic forces' share, which says little of a loosely held atom.", "The carriers' medians are weighted by the heat that each mode carries, and that of the free path needn't be the product of the other two. These medians follow whichever modes still carry the heat, so more scattering can raise them.", "The carriers' speed along a direction is only its part that way, and the figures that name no direction are of the mean.", "Branches are counted from the lowest at each wavevector.", "The phonons' mesh has 1,331 wavevectors, and a listed mode's share of the heat is that of all its equivalent wavevectors together. The modes nearest Γ also stand for the longer waves that the mesh misses, so their shares, and those of the lowest frequencies, depend on the mesh.", "Tunnelling between branches is in the conductivity, and is left out of the shares of the heat and of the medians.", "The heat capacity and the diffusivity too are the vibrations' alone.", "Wavevectors q are in the reciprocal axes of the conventional cell.", "The remaining notes are on the crystal's structure and ground state.", "In our tests on five chlorides and bromides, the gap in r²SCAN with a U was up to 1.5 eV too narrow. We have tested no fluoride, whose gap may be several eV too narrow.", "r²SCAN+U can choose the wrong magnetic order, or give one to a crystal that really has none."], "caution": "The crystal's structure or ground state is in some doubt; see the notes after the results.", "structure": {"cell": {"a": 5.348, "c": 5.122}, "sites": [["Ag", "1a", 0, 0, 0], ["Co", "1d", "1/3", "2/3", 0.5], ["Rh", "1f", "2/3", "1/3", 0.5], ["F", "6l", 0.3605, 0.0088, 0.7062]], "relaxed_in": "r²SCAN+U (U = 2.3 eV on Co)", "starting_structure": "a calculated one from the Alexandria database"}, "values": {"conductivity_W_per_m_K": 1.9, "conductivity_by_axis_W_per_m_K": {"a": 2.3, "b": 2.3, "c": 1.1}, "isotopically_pure_conductivity_W_per_m_K": 1.9, "conductivity_in_100_nm_grains_W_per_m_K": 1.6, "conductivity_by_axis_within_one_100_nm_grain_W_per_m_K": {"a": 2.0, "b": 2.0, "c": 0.9}, "frequency_below_which_heat_is_carried_in_100_nm_grains_cm-1": {"50%": 53, "90%": 190}, "percent_of_heat_by_the_lowest_three_branches_in_100_nm_grains": 75, "lattice_thermal_diffusivity_mm2_per_s": 0.77, "isochoric_heat_capacity_MJ_per_m3_K": 2.5, "heat_carriers": {"median_free_path_nm": 8.4, "median_speed_km_per_s": 1.7, "median_lifetime_ps": 4.5, "percent_of_heat_capacity_that_carries_half_the_heat": 1.9}, "heat_carriers_along_the_best_direction": {"median_speed_km_per_s": 1.4, "median_lifetime_ps": 4.4, "percent_of_heat_capacity_that_carries_half_the_heat": 1.2}, "heat_carriers_along_the_worst_direction": {"median_speed_km_per_s": 1.2, "median_lifetime_ps": 5.0, "percent_of_heat_capacity_that_carries_half_the_heat": 0.76}, "frequency_below_which_heat_is_carried_cm-1": {"50%": 49, "90%": 176}, "percent_of_heat_by_frequency_cm-1": {"0 to 25": 16, "25 to 50": 37, "50 to 75": 25, "75 to 100": 5, "100 to 125": 4, "125 to 150": 2, "150 to 175": 2, "175 to 200": 3, "200 to 225": 2, "over 225": 5}, "percent_of_heat_by_branch": {"1": 20, "2": 30, "3": 29, "4": 2, "5": 1, "6": 3, "7 to 27": 16}, "modes_that_carry_the_most_heat": [{"branch": 3, "at": "q = (1/11, 0, 0)", "equivalent_wavevectors": 6, "frequency_cm-1": 29, "speed_km_per_s": 4.4, "lifetime_ps": 22, "percent_of_heat": 6.9}, {"branch": 3, "at": "q = (1/11, 0, 1/11)", "equivalent_wavevectors": 12, "frequency_cm-1": 35, "speed_km_per_s": 4.0, "lifetime_ps": 8.4, "percent_of_heat": 3.7}, {"branch": 1, "at": "q = (1/11, 0, 1/11)", "equivalent_wavevectors": 12, "frequency_cm-1": 14, "speed_km_per_s": 1.6, "lifetime_ps": 40, "percent_of_heat": 2.8}, {"branch": 2, "at": "q = (1/11, 0, 1/11)", "equivalent_wavevectors": 12, "frequency_cm-1": 17, "speed_km_per_s": 2.0, "lifetime_ps": 20, "percent_of_heat": 2.2}, {"branch": 2, "at": "q = (1/11, 0, 0)", "equivalent_wavevectors": 6, "frequency_cm-1": 14, "speed_km_per_s": 2.1, "lifetime_ps": 24, "percent_of_heat": 1.8}, {"branch": 3, "at": "q = (0, 0, 1/11)", "equivalent_wavevectors": 2, "frequency_cm-1": 18, "speed_km_per_s": 3.0, "lifetime_ps": 36, "percent_of_heat": 1.7}, {"branch": 3, "at": "q = (1/11, 1/11, 0)", "equivalent_wavevectors": 6, "frequency_cm-1": 50, "speed_km_per_s": 4.1, "lifetime_ps": 7.4, "percent_of_heat": 1.5}, {"branch": 1, "at": "q = (1/11, 0, 0)", "equivalent_wavevectors": 6, "frequency_cm-1": 11, "speed_km_per_s": 1.6, "lifetime_ps": 36, "percent_of_heat": 1.4}], "heat_capacity_weighted_anharmonic_linewidth_percent_of_frequency": 3.0, "cubic_forces_at_classical_thermal_displacements_percent_of_harmonic": 20, "four_phonon_percent_of_heat_carrying_phonons_scattering": 15, "tunnelling_percent_of_conductivity": 12}, "ground_state": {"method": "r²SCAN+U", "program": "dft", "energy_above_hull_meV_per_atom": 24, "magnetic_order": "ferromagnetic", "kind_of_order_is_decided_in_this_method": false}, "notes_on_the_results": {"notes": ["The conductivity would be 16% higher without four-phonon scattering, and unchanged in the relaxation-time approximation.", "Our own correction for the longest sound waves, which phono3py's mesh samples poorly, gives 8% of the conductivity.", "The grains' walls are taken to scatter every phonon. The conductivity in grains includes 0.24 W/(m K) of tunnelling, which was calculated again with the walls' scattering added to the modes' widths. The values by axis within one grain include tunnelling.", "Tunnelling isn't calculated again for the mean values without four-phonon scattering and with one isotope of each element, but is held at 0.23 W/(m K).", "By the fitted force constants, the lowest optical mode at Γ is 84 cm⁻¹, with 42% of its kinetic energy on F, 41% on Ag and 14% on Rh; and the lowest mode of the waves that double the cell, at L, is 40 cm⁻¹, with 56% of its kinetic energy on Ag, 17% on Co, 15% on F and 12% on Rh. Under 40 cm⁻¹ the fit can be off by tens of cm⁻¹, and can hide a weak instability. A mode can be low because its atoms are heavy, so these shares needn't show which atom is held most loosely.", "A separate calculation of its harmonic spectrum, by frozen waves, found no imaginary mode at its own wavevectors.", "The remaining notes are on the crystal's structure and ground state.", "The magnetic order is undecided, since the lowest states are too close to rank with confidence."]}, "run_times": {"this_property": ["Drawing of randomly displaced supercells: 1 s on 4 vCPUs (AMD EPYC).", "r²SCAN+U single point, 120 runs (spin-polarised): from 11 s (45 atoms, 6 k-points) to 1.8 min (45 atoms, 12 k-points) on 16 vCPUs (AMD EPYC), summing to 49 min.", "r²SCAN+U single point, 42 runs (27 atoms, spin-polarised): from 30 s (2×2×2 k-mesh) to 75 s (12 k-points) on 4 vCPUs (AMD EPYC), summing to 32 min.", "PBEsol+U single point, 5 runs (9 atoms, spin-polarised): from 7 s (4×4×4 k-mesh, light settings) to 24 s (392 k-points) on 4 vCPUs (AMD EPYC), summing to 55 s.", "PBEsol+U search for the lowest filling of the orbitals, 2 runs (9 atoms, 3×3×3 k-mesh, spin-polarised, light settings): 5 to 17 s each on 4 vCPUs (AMD EPYC).", "PBEsol+U relaxation (9 atoms, 81 k-points, spin-polarised, 5 steps): 14 s on 4 vCPUs (AMD EPYC).", "PBEsol+U single point with band energies, 3 runs (9 atoms, 392 k-points, spin-polarised): from 20 s (bands at 26 k-points) to 28 s (bands at 67 k-points) on 4 vCPUs (AMD EPYC), summing to 70 s.", "PBEsol+U DFPT permittivity and Born charges with their ground state (9 atoms, 150 k-points, 6×6×6 k-mesh for the field's response in a reduced basis, 800-point k-mesh for the sum of the electric susceptibility, spin-polarised): 2.6 min on 16 vCPUs (AMD EPYC).", "phono3py and FourPhonon, phonon Boltzmann transport with three-phonon scattering and randomly sampled four-phonon processes, after a fit of force constants to given forces (9 atoms, 1,331 three-phonon q-points): 4.0 min on 16 vCPUs (Intel Xeon).", "Together these used 17 vCPU-hours."]}}